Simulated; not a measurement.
{"material": "amorphous SiO₂/largely crystalline HfO₂ with an oxide layer of 75% Ba and 25% Cs", "family": "dipole layers between amorphous silica and largely crystalline hafnia", "design": {"dopant": "Ba", "codopant": "Cs", "share": 25}, "added_cations_1e14_per_cm2": {"Ba": 5.44, "Cs": 1.81}, "method": "Learned potentials made this structure. NEP89 quenched the two films, and PET-MAD relaxed them, and then, with every mass set to 25 u, melted the middle of the stack at 5000 K, held it at 3200 K for 4.5 ps, cooled it to 1400 K in 9 ps and then to 100 K, and relaxed it. r²SCAN at 500 eV (PAW, Γ point, dipole correction) then relaxed it for up to 12 steps, towards 0.12 eV/Å. Atoms tagged 0 stayed where the potentials put them, and those tagged 2 moved as one body. The undoped stacks' and crystalline oxides' values were calculated beforehand in the DFT code, with the same PAW files. A threshold shift is the vacuum step of a blank, which is the same stack with a layer of HfO₂, less this stack's.", "check_against_measurements": "This method missed its check: for six elements, differences between mean shifts were 0.32 V off, where 0.25 was allowed and predicting no change gives 0.44. That supports a large change's direction, and not its size. The other quantities are unchecked. No measured shift was compared for Ba. No measured shift was compared for Cs.", "limits": "There is no silicon channel, gate metal or fixed charge, and the layer was put at the interface by hand. The potentials have no explicit long-range electrostatics. PET-MAD's energies favour large dipoles more than r²SCAN's do, so it probably exaggerates differences between layers. The slab's free faces can set its gap. The melt's height is fixed by an assumed volume for each oxide, which the added thickness mostly repeats.", "note": "This is one small glass. Its step scatters from glass to glass by 0.6 to 1.2 V, depending on the layer, so only the mean of many is a prediction. A state's shares are as the DFT code divides it among the atoms, and another division would give other shares.", "zero_of_the_shifts": "The blank only adds HfO₂ to HfO₂, which should shift nothing, yet its vacuum step lies 0.26 ± 0.05 V from that of the stack with no layer, for an unknown cause. So the zero of these shifts is unsure by about that much, and those from the blank were mostly more negative than the measured ones.", "threshold_shift_of_all_cells_V": {"mean": -1.542, "standard_error": 0.089, "cells": 127, "mean_from_the_stack_with_no_layer": -1.273}, "r2SCAN": {"vacuum_step_hafnia_less_silica_eV": 1.772, "slab_gap_eV": 2.237, "highest_filled_state_shares": {"Si": 0.0, "O": 0.96, "Hf": 0.04, "Ba": 0.0, "Cs": 0.0}, "lowest_empty_state_shares": {"Si": 0.33, "O": 0.65, "Hf": 0.0, "Ba": 0.02, "Cs": 0.0}, "threshold_shift_V": -3.012, "largest_force_left_eV_per_angstrom": 0.119, "dopants": {"Ba": {"effective_coordination_number": 4.07, "oxygen_bond_angstrom": 2.586, "share_of_its_oxygens_on_Si": 0.41, "share_of_its_oxygens_on_Hf": 0.59}, "Cs": {"effective_coordination_number": 5.62, "oxygen_bond_angstrom": 3.102, "share_of_its_oxygens_on_Si": 0.09, "share_of_its_oxygens_on_Hf": 1.0}}, "Si_O_Si_bridges": 44, "oxygens_on_one_Si": 8, "O_O_bonds": 0}, "structure_from_the_learned_potentials": {"cell_angstrom": [10.5, 10.5, 30.0], "elements": "Si Si O O O O Si Si O Si Si Si O O Si O O O O O Si Si Si O Si Si O O Si Si O Si O O O O O Si Si O O O O O O O O O O O Si O Si O O O Si O O O Si O O O O O O O O Si Si O O O O O Hf Hf Hf O O O Hf O O O O O Hf O Hf O Hf O O O O Hf O O Hf O Hf Hf Hf O O Hf Hf O Hf O O O O O Hf O O O O O Hf Hf Hf O Hf O Hf O O O O O O Hf O O O O O Hf O Hf O O Ba O Cs Ba O Ba Cs O Ba O Ba O Ba", "tags": "111011101000100000101010100111110001000011100110010010100101111001100101112111111212122221212121122212221112112222121112212121122211112222221121111111111111111", "positions_angstrom": [[1.675, 1.92, 11.432], [8.229, 0.929, 9.284], [1.894, 5.72, 9.651], [2.651, 1.291, 7.25], [4.233, 0.037, 13.287], [8.787, 0.015, 10.672], [4.863, 9.504, 12.227], [8.625, 1.405, 6.141], [8.014, 8.52, 12.637], [2.862, 2.906, 7.181], [1.826, 6.92, 8.534], [10.411, 3.842, 6.091], [5.341, 8.226, 13.079], [6.499, 3.457, 7.414], [7.624, 4.631, 7.458], [4.256, 3.054, 6.259], [7.015, 5.874, 6.634], [8.949, 10.359, 5.718], [6.262, 10.205, 11.679], [7.37, 8.236, 5.593], [9.736, 3.424, 12.537], [3.783, 0.12, 7.288], [2.938, 4.47, 9.969], [3.461, 9.398, 6.257], [7.695, 9.452, 11.316], [7.291, 8.768, 8.799], [8.755, 1.414, 7.784], [10.202, 5.304, 15.873], [0.777, 5.201, 14.7], [7.846, 3.923, 10.295], [8.714, 2.737, 13.54], [5.449, 5.053, 11.666], [2.096, 7.242, 5.388], [6.136, 8.044, 7.909], [7.091, 1.838, 5.655], [2.516, 0.516, 15.213], [9.135, 4.276, 7.004], [0.604, 6.722, 5.875], [6.324, 7.329, 6.445], [3.176, 3.6, 8.639], [2.311, 1.612, 12.884], [1.964, 0.552, 10.468], [7.956, 2.34, 9.956], [7.843, 4.937, 9.022], [9.776, 2.42, 5.509], [7.512, 8.201, 10.265], [1.741, 8.364, 9.494], [1.421, 3.504, 6.674], [3.222, 7.095, 7.71], [9.015, 4.318, 11.326], [3.409, 7.758, 6.232], [8.639, 8.682, 7.84], [6.805, 7.394, 13.126], [4.869, 7.239, 5.724], [3.754, 9.117, 11.114], [10.0, 7.893, 5.61], [8.78, 8.806, 6.191], [2.372, 3.32, 10.958], [7.026, 10.352, 9.047], [6.407, 3.889, 11.044], [2.589, 0.185, 13.65], [4.864, 4.495, 13.027], [0.172, 4.571, 13.259], [5.224, 0.85, 7.063], [3.758, 9.966, 8.749], [1.49, 6.599, 14.302], [4.244, 5.242, 10.559], [0.204, 5.249, 5.254], [0.657, 6.54, 7.492], [2.73, 9.663, 9.956], [5.748, 2.313, 6.542], [0.123, 2.298, 11.672], [8.991, 9.26, 20.602], [6.194, 9.515, 21.137], [7.861, 2.461, 24.74], [2.006, 4.17, 15.118], [2.642, 2.469, 15.911], [4.901, 4.358, 20.675], [4.885, 7.668, 20.402], [3.349, 0.598, 18.978], [5.974, 3.979, 19.033], [2.611, 5.966, 24.734], [10.291, 7.588, 20.607], [10.303, 2.464, 24.683], [3.644, 2.673, 20.444], [7.863, 5.96, 24.735], [2.604, 9.465, 24.738], [10.256, 7.717, 22.726], [9.008, 7.713, 24.313], [3.617, 8.127, 18.745], [6.421, 9.461, 23.213], [9.095, 6.142, 20.0], [9.008, 0.71, 24.315], [6.418, 8.046, 18.901], [7.534, 4.208, 22.924], [0.889, 5.937, 21.117], [8.61, 0.717, 18.989], [3.755, 0.712, 24.313], [5.007, 0.711, 22.728], [7.536, 0.709, 22.927], [1.988, 2.262, 19.129], [5.007, 7.71, 22.726], [3.755, 7.714, 24.31], [3.757, 4.213, 24.315], [10.038, 0.709, 20.612], [0.986, 9.448, 21.155], [8.766, 3.884, 18.766], [1.171, 5.966, 23.207], [7.335, 9.661, 19.586], [3.74, 9.437, 20.938], [6.421, 5.96, 23.212], [7.535, 7.712, 22.925], [5.007, 4.211, 22.73], [10.258, 0.712, 22.727], [6.052, 0.727, 19.138], [10.304, 5.965, 24.68], [10.032, 4.295, 20.423], [7.074, 2.457, 17.18], [0.968, 2.288, 21.004], [2.285, 7.716, 22.919], [2.286, 0.715, 22.922], [8.935, 2.483, 20.834], [6.42, 2.458, 23.213], [5.344, 3.423, 17.15], [1.168, 9.466, 23.208], [6.177, 2.434, 21.096], [4.672, 0.851, 20.605], [10.299, 9.466, 24.682], [1.172, 2.464, 23.21], [2.61, 2.465, 24.739], [0.849, 0.49, 19.121], [6.122, 6.014, 21.11], [3.785, 5.91, 20.17], [0.815, 8.026, 18.919], [5.046, 9.461, 24.681], [9.008, 4.21, 24.31], [5.052, 2.461, 24.687], [5.054, 5.965, 24.686], [7.856, 9.461, 24.746], [2.286, 4.214, 22.924], [0.94, 4.019, 19.057], [7.471, 2.448, 19.365], [10.258, 4.21, 22.725], [2.276, 9.442, 19.548], [1.198, 1.981, 17.117], [6.995, 6.877, 14.575], [2.231, 5.963, 18.171], [3.364, 3.234, 17.694], [0.21, 9.547, 16.446], [9.453, 2.922, 16.437], [6.462, 6.32, 11.913], [7.711, 6.022, 17.76], [5.014, 9.803, 16.651], [5.448, 5.233, 16.563], [0.496, 7.533, 12.267], [4.642, 2.43, 15.497], [6.141, 2.291, 13.433], [1.694, 9.478, 13.166], [4.174, 6.154, 14.718]]}, "structure_after_r2SCAN": {"cell_angstrom": [10.5, 10.5, 30.0], "elements": "Si Si O O O O Si Si O Si Si Si O O Si O O O O O Si Si Si O Si Si O O Si Si O Si O O O O O Si Si O O O O O O O O O O O Si O Si O O O Si O O O Si O O O O O O O O Si Si O O O O O Hf Hf Hf O O O Hf O O O O O Hf O Hf O Hf O O O O Hf O O Hf O Hf Hf Hf O O Hf Hf O Hf O O O O O Hf O O O O O Hf Hf Hf O Hf O Hf O O O O O O Hf O O O O O Hf O Hf O O Ba O Cs Ba O Ba Cs O Ba O Ba O Ba", "tags": "111011101000100000101010100111110001000011100110010010100101111001100101112111111212122221212121122212221112112222121112212121122211112222221121111111111111111", "positions_angstrom": [[1.596, 1.836, 11.394], [8.225, 0.922, 9.317], [1.876, 5.688, 9.626], [2.651, 1.291, 7.25], [4.106, -0.012, 13.164], [8.759, -0.006, 10.682], [4.824, 9.436, 12.196], [8.625, 1.405, 6.141], [7.958, 8.448, 12.653], [2.862, 2.906, 7.181], [1.826, 6.92, 8.534], [10.411, 3.842, 6.091], [5.282, 8.182, 13.09], [6.499, 3.457, 7.414], [7.624, 4.631, 7.458], [4.256, 3.054, 6.259], [7.015, 5.874, 6.634], [8.949, 10.359, 5.718], [6.235, 10.138, 11.67], [7.37, 8.236, 5.593], [9.686, 3.292, 12.49], [3.783, 0.12, 7.288], [2.894, 4.422, 9.999], [3.461, 9.398, 6.257], [7.681, 9.408, 11.346], [7.291, 8.768, 8.799], [8.755, 1.414, 7.784], [10.214, 4.94, 15.886], [0.826, 4.823, 14.757], [7.815, 3.922, 10.312], [8.647, 2.564, 13.432], [5.406, 4.99, 11.704], [2.096, 7.242, 5.388], [6.136, 8.044, 7.909], [7.091, 1.838, 5.655], [2.293, 0.101, 15.104], [9.135, 4.276, 7.004], [0.604, 6.722, 5.875], [6.324, 7.329, 6.445], [3.176, 3.6, 8.639], [2.083, 1.436, 12.874], [1.948, 0.511, 10.402], [7.952, 2.352, 9.93], [7.843, 4.937, 9.022], [9.776, 2.42, 5.509], [7.528, 8.183, 10.25], [1.722, 8.35, 9.436], [1.421, 3.504, 6.674], [3.222, 7.095, 7.71], [8.983, 4.312, 11.348], [3.409, 7.758, 6.232], [8.639, 8.682, 7.84], [6.723, 7.34, 13.131], [4.869, 7.239, 5.724], [3.798, 9.015, 11.019], [10.0, 7.893, 5.61], [8.78, 8.806, 6.191], [2.339, 3.243, 10.96], [7.026, 10.352, 9.047], [6.356, 3.873, 10.994], [2.45, -0.042, 13.525], [4.861, 4.402, 13.064], [0.206, 4.327, 13.256], [5.224, 0.85, 7.063], [3.758, 9.966, 8.749], [1.611, 6.196, 14.378], [4.169, 5.192, 10.627], [0.204, 5.249, 5.254], [0.657, 6.54, 7.492], [2.722, 9.616, 9.951], [5.748, 2.313, 6.542], [0.037, 2.241, 11.497], [8.835, 8.603, 20.707], [6.032, 8.888, 21.252], [7.719, 1.819, 24.858], [1.958, 3.705, 15.192], [2.529, 1.979, 15.99], [4.764, 3.72, 20.792], [4.706, 7.031, 20.538], [3.21, -0.03, 19.081], [5.832, 3.34, 19.108], [2.469, 5.324, 24.852], [10.152, 6.949, 20.753], [10.161, 1.822, 24.801], [3.5, 2.046, 20.537], [7.721, 5.318, 24.853], [2.462, 8.823, 24.855], [10.115, 7.075, 22.844], [8.866, 7.071, 24.431], [3.451, 7.496, 18.843], [6.279, 8.819, 23.33], [8.95, 5.48, 20.234], [8.866, 0.068, 24.433], [6.213, 7.453, 19.021], [7.392, 3.566, 23.041], [0.78, 5.289, 21.204], [8.473, 0.071, 19.12], [3.613, 0.07, 24.431], [4.865, 0.069, 22.846], [7.394, 0.067, 23.045], [1.864, 1.651, 19.234], [4.866, 7.068, 22.844], [3.613, 7.072, 24.428], [3.615, 3.571, 24.432], [9.903, 0.057, 20.736], [0.834, 8.824, 21.258], [8.61, 3.26, 18.952], [1.029, 5.324, 23.325], [7.174, 9.027, 19.72], [3.573, 8.8, 21.047], [6.279, 5.318, 23.33], [7.393, 7.07, 23.043], [4.865, 3.57, 22.848], [10.116, 0.07, 22.845], [5.903, 0.101, 19.256], [10.162, 5.323, 24.798], [9.924, 3.63, 20.595], [7.009, 1.78, 17.239], [0.821, 1.687, 21.098], [2.143, 7.075, 23.036], [2.144, 0.074, 23.039], [8.782, 1.814, 20.98], [6.278, 1.816, 23.331], [5.3, 2.763, 17.215], [1.026, 8.824, 23.326], [6.024, 1.808, 21.198], [4.525, 0.218, 20.732], [10.157, 8.824, 24.8], [1.03, 1.823, 23.328], [2.468, 1.823, 24.856], [0.709, -0.109, 19.222], [5.981, 5.383, 21.182], [3.644, 5.263, 20.261], [0.632, 7.422, 19.032], [4.904, 8.819, 24.798], [8.866, 3.568, 24.428], [4.91, 1.819, 24.804], [4.912, 5.323, 24.804], [7.714, 8.82, 24.863], [2.144, 3.572, 23.041], [0.748, 3.362, 19.113], [7.345, 1.789, 19.51], [10.116, 3.569, 22.842], [2.125, 8.814, 19.654], [1.087, 1.415, 17.162], [6.902, 6.774, 14.563], [2.004, 5.364, 18.319], [3.279, 2.656, 17.769], [-0.115, 9.207, 16.679], [9.414, 2.615, 16.659], [6.394, 6.282, 11.9], [7.459, 5.4, 18.187], [4.832, 9.394, 16.796], [5.62, 4.477, 16.43], [0.511, 7.135, 12.392], [4.525, 1.793, 15.572], [6.078, 2.191, 13.605], [1.687, 9.238, 12.856], [4.286, 5.906, 14.978]]}, "run_times": ["melt and quench of 2 cells with the learned potential PET-MAD, 64 runs (159 atoms): 1,975 to 6,452 s each on 4 vCPUs (AMD EPYC, Intel Xeon).", "r²SCAN relaxation, 127 runs (159 atoms): 155 to 1,009 s each on 16 vCPUs (AMD EPYC, Intel Xeon).", "HSE06 single point, 4 runs (159 atoms): 439 to 896 s each on 16 vCPUs (AMD EPYC, Intel Xeon).", "r²SCAN relaxation (159 atoms): 468 s on 16 vCPUs (AMD EPYC)."]}